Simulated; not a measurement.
{"formula": "Ag2CdSnBr6", "space_group": "R3", "property": "band gap", "method": {"name": "HSE06, without phonons or spin–orbit coupling, but for the values that name the coupling", "program": "dft", "known_error": "In our tests on 80 compounds of Cu or Ag, HSE06 missed the measured gap by 0.35 eV on average, and was usually too narrow."}, "notes": ["HSE06's band edges were sought on its k-mesh, at points where the ground state's bands lie at or near their edges, and where its own levels pointed to a narrower gap. So a place that symmetry doesn't fix is usually taken from those bands, and is only rough.", "The change that spin–orbit coupling makes to the gap is from HSE06 made self-consistent with it.", "Coordinates of k are in the reciprocal axes of the conventional cell."], "structure": {"cell": {"a": 7.12, "c": 19.647}, "sites": [["Ag", "3a", 0, 0, 0], ["Ag", "3a", 0, 0, 0.4914], ["Cd", "3a", 0, 0, 0.6825], ["Sn", "3a", 0, 0, 0.1859], ["Br", "9b", 0.0135, 0.6988, 0.5927], ["Br", "9b", 0.0085, 0.3345, 0.7548]], "relaxed_in": "r²SCAN+rVV10", "starting_structure": "a calculated one from the Alexandria database"}, "values": {"band_gap_eV": 2.96, "gap_type": "indirect", "valence_top_at": "zone-boundary point k = (0, 0.5, 1)", "conduction_bottom_at": "zone-boundary point k = (0.5, 0, 0.5)", "least_direct_gap_eV": 3.32, "least_direct_gap_at": "near k = (0.46, −0.19, 0.46)", "band_gap_with_spin_orbit_eV": 2.92, "least_direct_gap_with_spin_orbit_eV": 3.24}, "ground_state": {"method": "r²SCAN+rVV10", "program": "dft", "energy_above_hull_meV_per_atom": 42, "band_gap_eV": 2.34, "band_gap_with_spin_orbit_eV": 2.3, "magnetic_order": "none"}, "run_times": {"this_property": ["HSE06 single point with band energies, 2 runs (10 atoms): 32 s (50 k-points, bands at 4 k-points) and 33 s (16 k-points, bands at 2 k-points) on 16 vCPUs (Intel Xeon).", "HSE06+SOC single point with band energies (10 atoms, 16 k-points, bands at 2 k-points): 5.2 min on 16 vCPUs (Intel Xeon).", "Together these used 1.7 vCPU-hours."]}}